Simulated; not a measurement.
{"fragment": "CH3CH(CH3)CH3", "formula": "C4H10", "face": "Ru(10-11)", "about": "Part of a network of reactions for the thermal atomic layer deposition of Ru on itself. The slab was cut from the crystal at rev-vdW-DF2's lattice (a = 2.711, c = 4.276 Å), and is 6.5 Å thick, with its lowest 50% of atoms held. In rev-vdW-DF2 its surface energy is 10% above that of the lowest face that was tried, (0001). In rev-vdW-DF2's tests of this slab with Cl, CO and an adatom, a finer k-mesh than the energies' moved an energy of adsorption by up to 0.02 eV (1.0%), a wider cell (where the site was the same) by 0.008 eV (0.4%), and more held layers by 0.09 eV (4.8%), where the percentages are of those energies' mean size.", "method": "Plane-wave PAW DFT. rev-vdW-DF2 made the structures and vibrations, from starts that learned potentials proposed, and r²SCAN+rVV10, optB88-vdW and RPBE are single points on those structures. optB88-vdW is close kin to rev-vdW-DF2, so their agreement shows little, and RPBE has no dispersion, so it binds large fragments too weakly. A star marks what is adsorbed. Each fragment is alone in its cell on a clean face, where a film that grows is crowded and rough. Energies are electronic, with no zero-point energy unless they say so. The slab is Ru56, with its lowest 28 atoms held, in a cell of 0.93 nm² by 25 Å, with a dipole correction. Its k-mesh is 2×2 shifted for structures and 3×3 for energies, which are extrapolated from a Gaussian smearing of 0.2 eV. Each energy had a search for lower electronic states. rev-vdW-DF2's also tested for a magnet, and the other methods have spin only where it found one. Free molecules and solids were relaxed in rev-vdW-DF2 too, in cells and meshes of their own, and each method has one cutoff for them and the slab. Atoms count as bonded within 1.22 times the sum of their covalent radii plus 0.1 Å, and hollows of different stacking aren't told apart. Wavenumbers are with the slab held still, so by the reduced mass the stretch of a bond to one of its atoms is too low, by up to about half where that atom is much the lighter.", "search": "The learned potential PET-MAD relaxed 112 starts, which were made by docking it at random sites. It then tried 64 changes to the lowest. Another learned potential relaxed 144 more starts. DFT relaxed 5 of the proposed structures.", "known_errors": ["Against 9 binding energies of H, O and small molecules on Ru, Rh and Ir, derived from measurements, the mean absolute error was 0.33 eV (29% of the mean size) in rev-vdW-DF2, 0.49 (43%) in r²SCAN+rVV10, 0.33 (29%) in optB88-vdW and 0.29 (25%) in RPBE. In rev-vdW-DF2, all of them were too strong. RPBE's error is mostly that of NH₃ and two alkanes, which it binds too weakly or not at all. In rev-vdW-DF2, 7 differences between them of over 0.2 eV (0.61 on average) were 25% off, and 100% had the right sign. So rev-vdW-DF2 missed our pass mark (0.2 eV and 25%, with differences under 50% off and 85% right in sign). Trends between faces are barely tested. No measured case had a halogen, a precursor or a large ligand, or was on Mo or a compound.", "A random 75 early fragments were searched again, about three times as hard and from another seed. In rev-vdW-DF2 that found a state over 0.1 eV lower (3% of a mean formation energy) in 6 of them, by at most 0.8 eV. The larger ones among them had had about 50 to 65 starts on PET-MAD, where later ones have 112."], "adsorption_energy_eV": {"reaction": "CH3CH(CH3)CH3(g) → CH3CH(CH3)CH3*", "rev-vdW-DF2": -0.56, "r²SCAN+rVV10": -0.71, "optB88-vdW": -0.64, "RPBE": 0.23, "range": "0.94 eV, 176% of their mean size (0.15 eV without RPBE)", "signs": "differ, but only by RPBE's"}, "formation_energy_eV": {"reaction": "4 CH4(g) → CH3CH(CH3)CH3* + 3 H2(g)", "rev-vdW-DF2": 1.33, "r²SCAN+rVV10": 1.44, "optB88-vdW": 1.26, "RPBE": 2.6, "range": "1.34 eV, 81% of their mean size (0.18 eV without RPBE)", "signs": "agree"}, "desorption": {"about": "Whole, by detailed balance with an ideal gas, assuming that every collision sticks with no barrier, on 15 sites a nm². It may react sooner. The adsorbate's atoms vibrate harmonically on a rigid slab, with imaginary modes and those under 50 cm⁻¹ raised to that, which understates the entropy of what is loosely bound.", "°C": [200, 300, 400], "rev-vdW-DF2_zero_point_change_on_adsorbing_eV": -0.04, "free_energy_of_adsorption_at_10_Pa_eV": {"rev-vdW-DF2": [0.51, 0.73, 0.95], "r²SCAN+rVV10": [0.36, 0.58, 0.8], "optB88-vdW": [0.43, 0.66, 0.87]}, "log10_rate_constant_per_s": {"rev-vdW-DF2": [9.5, 10.4, 11.1], "r²SCAN+rVV10": [7.9, 9.1, 10.0], "optB88-vdW": [8.7, 9.8, 10.5], "range": [1.6, 1.3, 1.1]}, "unbound_at_this_structure_or_too_weakly_bound_for_a_rate_in": ["RPBE"]}, "in_rev-vdW-DF2": {"bonded": "no bond to the slab", "bonds_to_the_slab_Å": "none, and the nearest contact is 2.04 Å", "own_bonds_Å": {"C1–C5": 1.52, "C5–C7": 1.52, "C5–C11": 1.52}, "bader_charge_e": 0.01, "bader_charges_e": {"C1": 0.0, "C5": 0.08, "C7": 0.02, "C11": 0.03}, "work_function_eV": {"clean": 5.2, "with_it": 4.56}, "largest_move_of_a_slab_atom_Å": 0.02, "wavenumbers_cm-1": "13i 27 48 71 92 104 222 254 286 357 365 435 780 859 871 926 947 957 1103 1120 1162 1234 1240 1321 1347 1369 1400 1417 1427 1438 1444 1452 2514 2741 2921 2932 2945 2983 2991 2995 3003 3009", "poses_and_their_eV_above_it_on_the_structures_mesh": [["no bond to the slab", 0.0], ["H to 1 Ru", 0.0]], "structure_Å": "C1 0.00 0.00 2.99; H2 -0.70 -0.54 2.31; H3 1.03 -0.15 2.64; H4 -0.11 -0.50 3.97; C5 -0.36 1.48 3.08; H6 -0.29 1.91 2.04; C7 -1.80 1.68 3.55; H8 -1.92 1.31 4.58; H9 -2.07 2.75 3.54; H10 -2.51 1.14 2.91; C11 0.65 2.26 3.91; H12 1.67 2.15 3.50; H13 0.66 1.90 4.95; H14 0.40 3.33 3.92"}, "run_times": ["a search for a fragment's poses with the learned potential PET-MAD (70 atoms): 316 s on 16 vCPUs (AMD EPYC).", "relaxations with a learned potential, and not DFT (70 atoms): 22 s on one shared H100.", "rev-vdW-DF2 relaxation of a slab, 6 runs (56 to 70 atoms): 27 to 311 s each on 16 vCPUs (AMD EPYC, Intel Xeon).", "rev-vdW-DF2 single point on a slab, with a search for lower electronic states, 3 runs (56 to 70 atoms): 19 to 386 s each on 16 vCPUs (AMD EPYC).", "r²SCAN+rVV10 single point on a slab, with a search for lower electronic states, 2 runs (56 to 70 atoms): 107 to 307 s each on 16 vCPUs (AMD EPYC, Intel Xeon).", "optB88-vdW single point on a slab, with a search for lower electronic states, 2 runs (56 to 70 atoms): 68 to 77 s each on 16 vCPUs (Intel Xeon).", "RPBE single point on a slab, with a search for lower electronic states, 2 runs (56 to 70 atoms): 29 to 30 s each on 16 vCPUs (AMD EPYC).", "rev-vdW-DF2 force constants of an adsorbate by finite differences in the DFT code, 3 runs (70 atoms): 416 to 1,138 s each on 16 vCPUs (AMD EPYC, Intel Xeon)."]}